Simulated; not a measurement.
{"material": "monolayer PtSe₂ on Nb₂CS₂", "family": "contacts to monolayer semiconductors", "design": {"channel": "PtSe2", "contact": "Nb2CS2", "face": null}, "system": "monolayer PtSe₂ on Nb₂CS₂", "channel": "PtSe₂", "contact": "Nb₂CS₂", "contact_structure": "sulfur-ended MXene", "contact_face": "(0001)", "method": "One unstrained sheet on a slab of the contact, relaxed in r²SCAN+rVV10 by our DFT code, with 0.1 eV of Gaussian smearing, from a structure that the learned potential PET-MAD had chosen and relaxed. The free sheet's HSE06 band edges, with spin–orbit shifts from r²SCAN in VASP, are placed by the electrostatic potential at the sheet's innermost atoms. The values are the cells' weighted mean.", "check_against_measurements": {"summary": "Against published spectra of 18 monolayers on clean conductors (such as those of Bruix et al.), hole barriers were 0.20 eV off (root mean square, and 0.64 at worst), and the change from one channel to another 0.13 eV off, while three monolayer transistors' electron barriers (Xing et al. and Liu et al.) were 0.16 to 0.63 eV under the calculated ones. The change from one contact to another is much less sure: in those spectra it was 0.23 eV off, no better than predicting no change (0.20), and in devices, mostly of thicker flakes that were calculated as one sheet, it was 0.34 eV off against 0.42, a gain that rests on one laboratory's series, with only 5 of 14 large calculated changes measured at half their size or more. One more measured contact gave no result, as its relaxation didn't settle. A later comparison, with one spectrum each of MoSSe, WSSe, PtTe₂, phosphorene, arsenene and PbI₂ (such as that of Sakano et al.), was worse: their hole barriers were 0.38 eV off (0.73 for phosphorene), and a change of channel 0.41 eV, against 0.73 for predicting none. Beyond those, only the dichalcogenides of Mo and W, PtSe₂, InSe and GaSe were compared. The other properties, the metallic compounds and most of the other contacts weren't.", "properties": {"electron barrier": {"bar": "missed, with an error of 0.23 eV in a change of contact in spectra, against 0.20 for predicting no change, though it met the bar in devices and, over all the spectra, for a change of channel", "least_change_taken_as_resolved": "0.45 eV"}, "hole barrier": {"bar": "missed, with an error of 0.23 eV in a change of contact in spectra, against 0.20 for predicting no change, though it met the bar in devices and, over all the spectra, for a change of channel", "least_change_taken_as_resolved": "0.45 eV"}}, "failed": {"a barrier's change between two contacts, against spectra": "an error in a change of 0.23 eV, against a bar of 0.40 and 0.20 for predicting no change, though it beat that against devices"}}, "limits": "This is an ideal, clean and static contact to an undoped sheet, unlike a metal that is evaporated straight onto one. The free sheet's edges are moved rigidly, which leaves out the contact's screening of the gap and the mixing of their states. Barriers read from transistors can be far lower. Only pure Fe, Co and Ni have spin, and no charge density wave is looked for, though a contact's free top layer can relax into one. The sheet can shift one thin slab's work function by up to about 0.3 eV.", "definitions": "The electron barrier is the sheet's conduction edge less the Fermi level, and the hole barrier the Fermi level less its valence edge. The spacing is between the two facing planes of atoms. The work of separation parts the two without letting either relax.", "free_sheet": {"structure": "1T", "lattice_A": [3.684, 3.684], "ionisation_energy_eV": 5.874, "electron_affinity_eV": 4.133}, "values": {"electron_barrier_eV": 1.335, "hole_barrier_eV": 0.406, "work_function_of_slab_underside_eV": 5.754, "vacuum_level_change_on_adding_sheet_eV": -0.285, "rigid_work_of_separation_J_per_m2": 0.306, "spacing_between_outer_planes_A": 3.262}, "cells": [{"contact_thickness": "2 layers", "contact_strains": [-0.009, -0.009], "area_A2": 82.29, "weight": 1, "values": {"electron_barrier_eV": 1.335, "hole_barrier_eV": 0.406, "work_function_of_slab_underside_eV": 5.754, "vacuum_level_change_on_adding_sheet_eV": -0.285, "rigid_work_of_separation_J_per_m2": 0.306, "spacing_between_outer_planes_A": 3.262}, "largest_force_eV_per_A": 0.002, "structure_from_learned_potential": {"cell_A": [[-1.842, 9.572, 0.0], [-7.369, -6.382, 0.0], [0.0, 0.0, 34.571]], "symbols": ["Pt", "Se", "Se", "Pt", "Se", "Se", "Pt", "Se", "Se", "Pt", "Se", "Se", "Pt", "Se", "Se", "Pt", "Se", "Se", "Pt", "Se", "Se", "S", "S", "S", "S", "S", "S", "S", "S", "S", "Nb", "Nb", "Nb", "Nb", "Nb", "Nb", "Nb", "Nb", "Nb", "C", "C", "C", "C", "C", "C", "C", "C", "C", "Nb", "Nb", "Nb", "Nb", "Nb", "Nb", "Nb", "Nb", "Nb", "S", "S", "S", "S", "S", "S", "S", "S", "S", "S", "S", "S", "S", "S", "S", "S", "S", "S", "Nb", "Nb", "Nb", "Nb", "Nb", "Nb", "Nb", "Nb", "Nb", "C", "C", "C", "C", "C", "C", "C", "C", "C", "Nb", "Nb", "Nb", "Nb", "Nb", "Nb", "Nb", "Nb", "Nb", "S", "S", "S", "S", "S", "S", "S", "S", "S"], "positions_A": [[-12.302, -2.081, 26.227], [-12.309, 0.049, 27.556], [-10.465, -1.011, 24.901], [-14.153, 1.111, 26.227], [-14.156, 3.232, 27.571], [-12.313, 2.186, 24.911], [-10.465, 1.11, 26.223], [-10.461, 3.231, 27.568], [-8.615, 2.163, 24.901], [-12.308, 4.298, 26.246], [-12.308, 6.431, 27.569], [-10.478, 5.35, 24.91], [-6.778, 1.105, 26.225], [-6.778, 3.234, 27.556], [-4.925, 2.168, 24.913], [-8.624, 4.292, 26.225], [-8.627, 6.422, 27.554], [-6.782, 5.363, 24.917], [-10.468, 7.486, 26.223], [-10.467, 9.616, 27.551], [-8.632, 8.549, 24.902], [-1.231, 6.387, 21.639], [-3.692, 4.251, 21.633], [-0.611, 3.206, 21.633], [-6.155, 2.132, 21.633], [-3.073, 1.069, 21.642], [-0.009, 0.015, 21.632], [-5.519, -1.058, 21.633], [-4.296, 7.442, 21.634], [-6.758, 5.323, 21.61], [-2.457, 7.803, 19.999], [-4.912, 5.672, 19.992], [-1.847, 4.613, 19.999], [-7.376, 3.545, 19.991], [-4.305, 2.48, 20.0], [-1.233, 1.425, 19.999], [-6.758, 0.354, 19.999], [-3.682, -0.708, 19.999], [-6.144, -2.83, 19.991], [-3.072, 6.031, 18.801], [-5.53, 3.902, 18.8], [-2.46, 2.841, 18.804], [-7.986, 1.776, 18.801], [-4.915, 0.711, 18.804], [-1.844, -0.349, 18.804], [-7.371, -1.414, 18.8], [-4.299, -2.478, 18.8], [-6.758, -4.603, 18.8], [-1.23, 6.384, 17.608], [-3.686, 4.256, 17.607], [-0.617, 3.195, 17.607], [-6.142, 2.128, 17.607], [-3.072, 1.067, 17.608], [-0.003, 0.004, 17.607], [-5.527, -1.06, 17.607], [-4.298, 7.449, 17.607], [-6.756, 5.321, 17.605], [-2.456, 7.8, 15.975], [-4.913, 5.673, 15.975], [-1.842, 4.609, 15.975], [-7.369, 3.545, 15.975], [-4.298, 2.482, 15.975], [-1.228, 1.418, 15.975], [-6.755, 0.354, 15.975], [-3.684, -0.709, 15.975], [-6.141, -2.836, 15.975], [-1.228, 6.382, 12.66], [-3.684, 4.254, 12.66], [-0.614, 3.191, 12.66], [-6.141, 2.127, 12.66], [-3.07, 1.064, 12.66], [0.0, 0.0, 12.66], [-5.527, -1.064, 12.66], [-4.298, 7.445, 12.66], [-6.755, 5.318, 12.66], [-2.456, 7.8, 11.026], [-4.913, 5.673, 11.026], [-1.842, 4.609, 11.026], [-7.369, 3.545, 11.026], [-4.298, 2.482, 11.026], [-1.228, 1.418, 11.026], [-6.755, 0.354, 11.026], [-3.684, -0.709, 11.026], [-6.141, -2.836, 11.026], [-3.07, 6.027, 9.829], [-5.527, 3.9, 9.829], [-2.456, 2.836, 9.829], [-7.983, 1.773, 9.829], [-4.913, 0.709, 9.829], [-1.842, -0.354, 9.829], [-7.369, -1.418, 9.829], [-4.298, -2.482, 9.829], [-6.755, -4.609, 9.829], [-1.228, 6.382, 8.634], [-3.684, 4.254, 8.634], [-0.614, 3.191, 8.634], [-6.141, 2.127, 8.634], [-3.07, 1.064, 8.634], [0.0, 0.0, 8.634], [-5.527, -1.064, 8.634], [-4.298, 7.445, 8.634], [-6.755, 5.318, 8.634], [-2.456, 7.8, 7.0], [-4.913, 5.673, 7.0], [-1.842, 4.609, 7.0], [-7.369, 3.545, 7.0], [-4.298, 2.482, 7.0], [-1.228, 1.418, 7.0], [-6.755, 0.354, 7.0], [-3.684, -0.709, 7.0], [-6.141, -2.836, 7.0]]}, "structure_after_dft": {"cell_A": [[-1.842, 9.572, 0.0], [-7.369, -6.382, 0.0], [0.0, 0.0, 34.571]], "symbols": ["Pt", "Se", "Se", "Pt", "Se", "Se", "Pt", "Se", "Se", "Pt", "Se", "Se", "Pt", "Se", "Se", "Pt", "Se", "Se", "Pt", "Se", "Se", "S", "S", "S", "S", "S", "S", "S", "S", "S", "Nb", "Nb", "Nb", "Nb", "Nb", "Nb", "Nb", "Nb", "Nb", "C", "C", "C", "C", "C", "C", "C", "C", "C", "Nb", "Nb", "Nb", "Nb", "Nb", "Nb", "Nb", "Nb", "Nb", "S", "S", "S", "S", "S", "S", "S", "S", "S", "S", "S", "S", "S", "S", "S", "S", "S", "S", "Nb", "Nb", "Nb", "Nb", "Nb", "Nb", "Nb", "Nb", "Nb", "C", "C", "C", "C", "C", "C", "C", "C", "C", "Nb", "Nb", "Nb", "Nb", "Nb", "Nb", "Nb", "Nb", "Nb", "S", "S", "S", "S", "S", "S", "S", "S", "S"], "positions_A": [[-12.304, -2.082, 26.092], [-12.306, 0.049, 27.415], [-10.467, -1.013, 24.759], [-14.153, 1.111, 26.093], [-14.156, 3.236, 27.425], [-12.315, 2.184, 24.769], [-10.466, 1.11, 26.082], [-10.462, 3.229, 27.424], [-8.617, 2.169, 24.761], [-12.308, 4.298, 26.105], [-12.304, 6.432, 27.422], [-10.474, 5.349, 24.769], [-6.778, 1.107, 26.083], [-6.778, 3.231, 27.416], [-4.924, 2.171, 24.77], [-8.624, 4.295, 26.093], [-8.629, 6.426, 27.415], [-6.782, 5.364, 24.783], [-10.467, 7.488, 26.081], [-10.466, 9.616, 27.404], [-8.626, 8.55, 24.76], [-1.228, 6.382, 21.517], [-3.69, 4.246, 21.506], [-0.61, 3.197, 21.506], [-6.149, 2.127, 21.506], [-3.071, 1.064, 21.516], [-0.004, 0.01, 21.505], [-5.516, -1.065, 21.506], [-4.295, 7.439, 21.507], [-6.754, 5.317, 21.483], [-2.454, 7.802, 19.876], [-4.91, 5.671, 19.869], [-1.846, 4.61, 19.877], [-7.372, 3.544, 19.868], [-4.302, 2.477, 19.872], [-1.231, 1.424, 19.872], [-6.754, 0.351, 19.876], [-3.679, -0.709, 19.872], [-6.14, -2.834, 19.868], [-3.069, 6.027, 18.677], [-5.527, 3.899, 18.675], [-2.458, 2.838, 18.678], [-7.984, 1.771, 18.677], [-4.914, 0.707, 18.678], [-1.84, -0.354, 18.678], [-7.37, -1.417, 18.677], [-4.297, -2.482, 18.675], [-6.756, -4.608, 18.674], [-1.228, 6.382, 17.484], [-3.683, 4.252, 17.481], [-0.616, 3.193, 17.481], [-6.142, 2.125, 17.481], [-3.071, 1.064, 17.483], [-0.003, 0.001, 17.481], [-5.524, -1.062, 17.481], [-4.296, 7.446, 17.481], [-6.755, 5.318, 17.478], [-2.456, 7.8, 15.846], [-4.913, 5.673, 15.846], [-1.842, 4.609, 15.846], [-7.369, 3.545, 15.846], [-4.298, 2.482, 15.846], [-1.228, 1.418, 15.846], [-6.755, 0.354, 15.846], [-3.684, -0.709, 15.846], [-6.141, -2.836, 15.846], [-1.228, 6.382, 12.858], [-3.684, 4.254, 12.858], [-0.614, 3.191, 12.858], [-6.141, 2.127, 12.858], [-3.07, 1.064, 12.858], [0.0, 0.0, 12.858], [-5.527, -1.064, 12.858], [-4.298, 7.445, 12.858], [-6.755, 5.318, 12.858], [-2.456, 7.8, 11.223], [-4.913, 5.673, 11.223], [-1.842, 4.609, 11.223], [-7.369, 3.545, 11.223], [-4.298, 2.482, 11.223], [-1.228, 1.418, 11.223], [-6.755, 0.354, 11.223], [-3.684, -0.709, 11.223], [-6.141, -2.836, 11.223], [-3.07, 6.027, 10.025], [-5.527, 3.9, 10.025], [-2.456, 2.836, 10.025], [-7.983, 1.773, 10.025], [-4.913, 0.709, 10.025], [-1.842, -0.354, 10.025], [-7.369, -1.418, 10.025], [-4.298, -2.482, 10.025], [-6.755, -4.609, 10.025], [-1.228, 6.382, 8.832], [-3.684, 4.254, 8.832], [-0.614, 3.191, 8.832], [-6.141, 2.127, 8.832], [-3.07, 1.064, 8.832], [0.0, 0.0, 8.832], [-5.527, -1.064, 8.832], [-4.298, 7.445, 8.832], [-6.755, 5.318, 8.832], [-2.456, 7.8, 7.196], [-4.913, 5.673, 7.196], [-1.842, 4.609, 7.196], [-7.369, 3.545, 7.196], [-4.298, 2.482, 7.196], [-1.228, 1.418, 7.196], [-6.755, 0.354, 7.196], [-3.684, -0.709, 7.196], [-6.141, -2.836, 7.196]]}}], "run_times": ["starting structure from the learned potential PET-MAD (111 atoms): 42 s on 16 vCPUs (AMD EPYC).", "r²SCAN+rVV10 relaxation in our DFT code (111 atoms): 496 s on 60 vCPUs (Intel Xeon).", "r²SCAN+rVV10 single point in our DFT code (111 atoms): 256 s on 60 vCPUs (Intel Xeon).", "r²SCAN+rVV10 single points on the whole and its two parts in our DFT code (111 atoms): 75 s on 60 vCPUs (Intel Xeon)."]}